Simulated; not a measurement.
{"formula": "FrIn3Br8", "space_group": "P-3m1", "property": "electric field gradients and quadrupole couplings", "method": {"name": "r²SCAN+rVV10", "program": "dft", "known_error": "In our tests on 74 crystals, 83 quadrupole couplings of various elements lay typically 10% from the measured ones, and within 25% four times in five, though small ones can be far off."}, "notes": ["The gradients are for atoms at rest. Vzz is the tensor's principal value of largest size. A coupling is the size of eQVzz/h, for the isotope's tabulated quadrupole moment Q (Stone, IAEA, INDC(NDS)-0833, 2021). A site's number counts its element's sites in the structure's order.", "Spin–orbit coupling is left out, which can move the gradients at and beside In. In our tests it moved some heavy elements' by next to nothing, and Bi's in Bi₂Se₃ by over half.", "We haven't compared a gradient at Fr with measurement, so the known error doesn't cover it.", "The remaining notes are on the crystal's structure and ground state.", "Nearly all the compounds of Fr from which the hull is built are copies of like elements' compounds, so a missing competing phase is likelier than usual.", "The gap of a halide in r²SCAN+rVV10 is typically 25 to 35% too narrow, by our tests."], "structure": {"cell": {"a": 7.899, "c": 10.608}, "sites": [["Fr", "1a", 0, 0, 0], ["In", "1b", 0, 0, 0.5], ["In", "2d", "1/3", "2/3", 0.1949], ["Br", "2d", "1/3", "2/3", 0.9588], ["Br", "6i", 0.1615, 0.8385, 0.2818]], "relaxed_in": "r²SCAN+rVV10", "starting_structure": "a guess, made by putting other elements into another crystal's structure, with its cell estimated from like compounds, by learned potentials and a fit to DFT's volumes"}, "values": {"sites": {"Fr": {"Vzz_1e21_V_per_m2": -16.2, "asymmetry": 0.0}, "In1": {"Vzz_1e21_V_per_m2": -2.3, "asymmetry": 0.0, "isotope": "115In", "quadrupole_coupling_size_MHz": 42.9, "highest_NQR_line_MHz": 7.15}, "In2": {"Vzz_1e21_V_per_m2": -3.32, "asymmetry": 0.0, "isotope": "115In", "quadrupole_coupling_size_MHz": 61.9, "highest_NQR_line_MHz": 10.3}, "Br1": {"Vzz_1e21_V_per_m2": 38.4, "asymmetry": 0.0, "Vzz_axis": "along c (towards a neighbouring In)", "isotope": "79Br", "quadrupole_coupling_size_MHz": 287, "highest_NQR_line_MHz": 143}, "Br2": {"Vzz_1e21_V_per_m2": 37.4, "asymmetry": 0.15, "Vzz_axis": "towards a neighbouring In", "isotope": "79Br", "quadrupole_coupling_size_MHz": 279, "highest_NQR_line_MHz": 140}}}, "ground_state": {"method": "r²SCAN+rVV10", "program": "dft", "energy_above_hull_meV_per_atom": 106, "magnetic_order": "none"}, "notes_on_the_results": {"notes": ["By Löwdin's projections, Br1's p orbital along the axis of Vzz holds 1.57 electrons, and the two across it 1.92 each on average; Br2's p orbital along the axis of Vzz holds 1.57 electrons, and the two across it 1.92 each on average. These counts move charge from anions to cations, so they compare only between sites with like neighbours, and to about 0.03 electron. In our tests such counts followed large changes of a gradient, but not always those of about 10%."]}, "run_times": {"this_property": ["r²SCAN+rVV10 single point with electric field gradients (12 atoms, 100 k-points): 40 s on 4 vCPUs (Intel Xeon).", "r²SCAN+rVV10 single point (12 atoms, 100 k-points): 53 s on 4 vCPUs (Intel Xeon).", "Together these used 6.2 vCPU-minutes."]}}